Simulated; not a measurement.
{"formula": "Ca3In2As4", "space_group": "Pnnm", "property": "electric field gradients and quadrupole couplings", "method": {"name": "r²SCAN+rVV10", "program": "dft", "known_error": "In our tests on 74 crystals, 83 quadrupole couplings of various elements lay typically 10% from the measured ones, and within 25% four times in five, though small ones can be far off."}, "notes": ["The gradients are for atoms at rest. Vzz is the tensor's principal value of largest size. A coupling is the size of eQVzz/h, for the isotope's tabulated quadrupole moment Q (Stone, IAEA, INDC(NDS)-0833, 2021). A site's number counts its element's sites in the structure's order.", "Spin–orbit coupling is left out, which can move the gradients at and beside In. In our tests it moved some heavy elements' by next to nothing, and Bi's in Bi₂Se₃ by over half."], "caution": "The crystal's structure or ground state is in some doubt; see the notes after the results.", "structure": {"cell": {"a": 6.605, "b": 16.095, "c": 4.314}, "sites": [["Ca", "2a", 0, 0, 0], ["Ca", "4g", 0.278, 0.1954, 0], ["In", "4g", 0.14, 0.4117, 0], ["As", "4g", 0.2287, 0.827, 0], ["As", "4g", 0.2576, 0.5708, 0]], "relaxed_in": "r²SCAN+rVV10", "starting_structure": "a calculated one from the Materials Project"}, "values": {"sites": {"Ca1": {"Vzz_1e21_V_per_m2": 2.25, "asymmetry": 0.43, "isotope": "43Ca", "quadrupole_coupling_size_MHz": 2.22, "highest_NQR_line_MHz": 0.466}, "Ca2": {"Vzz_1e21_V_per_m2": 1.78, "asymmetry": 0.02, "isotope": "43Ca", "quadrupole_coupling_size_MHz": 1.76, "highest_NQR_line_MHz": 0.376}, "In": {"Vzz_1e21_V_per_m2": -2.94, "asymmetry": 0.71, "isotope": "115In", "quadrupole_coupling_size_MHz": 54.9, "highest_NQR_line_MHz": 8.76}, "As1": {"Vzz_1e21_V_per_m2": -12.4, "asymmetry": 0.66, "Vzz_axis": "at 86° to its shortest bond (to In)", "isotope": "75As", "quadrupole_coupling_size_MHz": 93.0, "highest_NQR_line_MHz": 49.7}, "As2": {"Vzz_1e21_V_per_m2": -16.8, "asymmetry": 0.21, "Vzz_axis": "along c", "isotope": "75As", "quadrupole_coupling_size_MHz": 126, "highest_NQR_line_MHz": 63.7}}}, "ground_state": {"method": "r²SCAN+rVV10", "program": "dft", "energy_above_hull_meV_per_atom": 0, "magnetic_order": "none"}, "notes_on_the_results": {"notes": ["By Löwdin's projections, As1's p orbital along the axis of Vzz holds 1.51 electrons, and the two across it 1.27 each on average; As2's p orbital along the axis of Vzz holds 1.52 electrons, and the two across it 1.25 each on average. These counts move charge from anions to cations, so they compare only between sites with like neighbours, and to about 0.03 electron. In our tests such counts followed large changes of a gradient, but not always those of about 10%.", "The remaining notes are on the crystal's structure and ground state.", "Learned potentials relaxed some other structures of this formula and put them higher, and DFT didn't calculate them, so one may still be lower.", "At its size, the gap in r²SCAN+rVV10 is typically 20 to 40% too narrow, by our tests, and can be under half the real one."]}, "run_times": {"this_property": ["r²SCAN+rVV10 single point with electric field gradients (18 atoms, 84 k-points): 7 s on 16 vCPUs (AMD EPYC).", "r²SCAN+rVV10 single point (18 atoms, 84 k-points): 9 s on 16 vCPUs (AMD EPYC).", "Together these used 4.3 vCPU-minutes."]}}